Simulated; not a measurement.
{"formula": "LiPuO4", "space_group": "P2_1/c", "property": "refractive index and optical absorption", "method": {"name": "r²SCAN by independent particles, moved to HSE06's gap, without excitons, local fields, phonons or spin–orbit coupling", "program": "our DFT code", "known_error": "We have no test on magnets, and in our tests on 54 other crystals with direct gaps over 1.2 eV, it missed the refractive index measured below the gap by 3% on average."}, "notes": ["In a magnet one shift for all transitions is crude, and those within an ion's own shell, which colour many such crystals, are missing. With Pu, spin–orbit coupling could lower the edge by anything from almost nothing to about 1.2 eV, and no value from this spectrum is corrected for that. If p, d or f levels of Pu form a band edge, spin–orbit coupling mixes them, which can brighten a weak or forbidden transition, though not one that parity forbids, and can shrink the spread between polarisations. r²SCAN misplaces the f levels of Pu, so the transitions from or to them are unreliable.", "Spin–orbit coupling, which is left out, splits a partly filled f shell, and may change the gap and this spectrum markedly.", "The onsets share the error of HSE06's gap. We have no test on such magnets, and in our tests on four magnetic dioxides of actinides HSE06 missed the measured gap by 0.3 eV on average.", "Coordinates of k are in the reciprocal axes of the conventional cell.", "The remaining notes are on the crystal's structure and ground state.", "A partly filled 5f shell has several states in r²SCAN, and a calculation can end in one that is up to 0.1 eV per atom above the lowest, with another gap and another ranking of the magnetic orders.", "r²SCAN puts the filled 5f levels of plutonium too high and the empty ones too low, so the real gap may be much wider than r²SCAN's, as it was by 1.5 to 2 eV in our tests of three dioxides.", "With spin–orbit coupling a gap in r²SCAN is usually too narrow, so it needn't be nearer the real one than the gap without.", "r²SCAN can choose the wrong magnetic order, or give one to a crystal that really has none."], "caution": "The crystal's structure or ground state is in some doubt; see the notes after the results.", "structure": {"cell": {"a": 5.732, "b": 5.118, "c": 5.969, "beta": 117.72}, "sites": [["Li", "2a", 0, 0, 0], ["Pu", "2d", 0.5, 0, 0.5], ["O", "4e", 0.1907, 0.174, 0.3813], ["O", "4e", 0.3468, 0.6866, 0.6804]], "relaxed_in": "r²SCAN", "starting_structure": "a calculated one from the Alexandria database"}, "values": {"refractive_index_at_long_wavelengths": 2.18, "electronic_permittivity": 4.74, "refractive_index_at_589_nm": 2.28, "refractive_index_at_589_nm_by_polarisation": {"at 7° from a": 2.15, "along b": 2.23, "nearly perpendicular to the ab plane": 2.45}, "birefringence_at_long_wavelengths": 0.251, "birefringence_at_589_nm": 0.301, "abbe_number": 13, "onset_of_direct_absorption_at_1_per_μm_eV": 3.38, "onset_above_band_gap_eV": 0.18, "onset_of_direct_absorption_at_10_per_μm_eV": 3.53, "direct_absorption_at_589_nm_per_μm": 0, "efficiency_of_an_ideal_solar_cell_0.5_μm_thick_by_direct_absorption_percent": 1.8}, "ground_state": {"method": "r²SCAN", "program": "our DFT code", "energy_above_hull_meV_per_atom": 21, "magnetic_order": "antiferromagnetic"}, "repeats": [{"of": "an absorption spectrum", "report": ["Optical spectrum by independent particles, in VASP with r²SCAN, on the structure that r²SCAN relaxed in our DFT code, without excitons, local fields, phonons or spin–orbit coupling. It takes from our DFT code what the highest bands add to ε₁. VASP's own direct gap at our DFT code's k-point is 1.81 eV, against 1.77 in our DFT code. VASP's spectrum is moved to the first run's gaps in HSE06, which weren't repeated here.", "It gives: Kane energy of the transition across the least direct gap, 0.00 eV; photon energy at which absorption reaches 1 per μm, 3.39 eV; height of the onset of absorption above the band gap, 0.19 eV; absorption coefficient at 589 nm, 0.00 per μm; spread of the onset of absorption between polarisations, 0.12 eV; refractive index at 589 nm, 2.29; birefringence at 589 nm, 0.295; electronic permittivity by independent particles, 4.76; Abbe number, 13.4; long-wave birefringence by independent particles, 0.246; limiting solar efficiency of a film 500 nm thick, 1.8%."]}], "notes_on_the_results": {"notes": ["Every transition is moved up by 1.50 eV, which makes the least direct gap 3.28 eV, as in HSE06. The band gap in HSE06 is 3.20 eV, and without phonons nothing is absorbed between the two.", "The transition across r²SCAN's least direct gap, at the zone-boundary point k = (0.5, 0.5, −0.5), is forbidden or nearly so: its Kane energy 2|p|²/m is under 0.01 eV. No transition at that point up to 3.0 eV higher has a mean Kane energy of 1 eV.", "Some polarisation reaches 1 per μm at 3.36 eV, and at 3.51 eV all of them do, a spread of 0.15 eV. The first polarisation lies along c and the last at 17° from a, 81° apart.", "Up to 10 eV, the mean ε₂, smoothed by 0.1 eV, has peaks of 4.8 at 4.2 eV and 5.5 at 7.6 eV.", "Sunlight (AM1.5G) offers 1.1 mA/cm² above the band gap of 3.20 eV, of which a film 500 nm thick on a mirror, with no reflection at its front, absorbs 0.7 by direct transitions. With only the radiative loss of a perfect absorber with that gap, a film's efficiency would be 1.8%.", "The remaining notes are on the crystal's structure and ground state.", "The ground state's moments on plutonium are the spins alone, without the orbital moments that spin–orbit coupling brings. The real moments on plutonium, and their order, may be quite different, or they may vanish."]}, "run_times": {"this_property": ["Our DFT code, HSE06 single point with band energies, 2 runs (12 atoms, 48 k-points, bands at 8 k-points, spin-polarised): 2.3 to 5.7 min each on 16 vCPUs.", "Our DFT code, PBEsol+U single point, 2 runs (12 atoms, 20 k-points, spin-polarised): 16 to 21 s each on 4 vCPUs (Intel Xeon).", "Our DFT code, PBEsol+U search for the lowest filling of the orbitals (12 atoms, 20 k-points, spin-polarised, light settings): 15 s on 4 vCPUs (Intel Xeon).", "Our DFT code, r²SCAN single point with independent-particle optics, 2 runs (12 atoms, 240 k-points, spin-polarised): 61 s (1 k-point for the optics, 42 empty bands) and 2.3 min (59 empty bands, k·p interpolation between the k-points) on 16 vCPUs.", "Together these used 3.1 vCPU-hours."]}}